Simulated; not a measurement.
{"formula": "CrFe2Ni6", "space_group": "Fmmm", "property": "Bader charges", "method": {"name": "r²SCAN, with Bader's analysis of the density", "program": "our DFT code", "known_error": "In our tests on over 100 crystals, our DFT code's and VASP's mean charges of an element differed by 0.01 e in the median, and by about 0.3 e at most, in perchlorates, where our DFT code's match a calculation with all the electrons."}, "notes": ["A Bader charge is not an oxidation state: in a salt it's usually smaller, and in an alloy it also counts how the atoms share the space.", "Our own script averages the atoms' charges, and gives any maximum of the density on a bond between two like atoms of a non-metal or metalloid to those atoms.", "Electrons between the atoms, as in an electride, count as an atom's unless the density has a maximum there.", "The remaining notes are on the crystal's structure and ground state.", "r²SCAN puts the magnetic metals Cr, Fe and Co too low in energy beside many of their compounds, so one that has been made can seem unstable, most of all where that element is among its competing phases.", "r²SCAN can give a metal moments that are too large, or that the real one lacks, and can choose the wrong order."], "structure": {"cell": {"a": 3.524, "b": 10.688, "c": 10.544}, "sites": [["Cr", "4a", 0, 0, 0], ["Fe", "8h", 0, 0.3345, 0], ["Ni", "8i", 0, 0, 0.331], ["Ni", "16m", 0, 0.1683, 0.1667]], "relaxed_in": "r²SCAN", "starting_structure": "a calculated one from the Alexandria database"}, "values": {"mean_charges_e": {"Cr": 0.76, "Fe": 0.29, "Ni": -0.22}, "mean_basin_volumes_Å3": {"Cr": 9.9, "Fe": 10.7, "Ni": 11.3}}, "ground_state": {"method": "r²SCAN", "program": "our DFT code", "energy_above_hull_meV_per_atom": 96, "magnetic_order": "ferrimagnetic"}, "run_times": {"this_property": ["Our DFT code, r²SCAN single point with Bader charges (9 atoms, 900 k-points, spin-polarised): 42 s on 16 vCPUs (AMD EPYC)."]}}